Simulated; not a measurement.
{"formula": "CrReO4", "space_group": "C2/m", "property": "band gap", "method": {"name": "HSE06, without phonons or spin–orbit coupling", "program": "dft", "known_error": "In our tests on 44 magnetic insulators of 3d metals, HSE06 missed the measured gap, mostly an edge of absorption, by 0.7 eV on average, and was usually too wide."}, "notes": ["Those differ slightly, which adds to the error of any difference between the runs, and can by itself fail a check.", "Whether the gap is direct is judged in the zone of the magnetic cell, which is twice as large as the crystal's primitive cell and folds its bands.", "HSE06 with spin–orbit coupling isn't set up here for magnets.", "Spin–orbit coupling, which is left out, may change this gap.", "An atomic sphere holds only a third to three quarters of a 4d or 5d ion's spin.", "The remaining notes are on the crystal's structure and ground state.", "A non-collinear magnetic order, of which none was calculated, may be lower.", "The magnetic orders were compared without spin–orbit coupling, which is strong on Re, and can change which is lowest.", "r²SCAN+U can choose the wrong magnetic order, or give one to a crystal that really has none."], "caution": "Some of these results are doubtful; see the notes after them.", "values": {"band_gap_eV": 0.98, "gap_type": "indirect", "least_direct_gap_eV": 1.37, "band_gap_with_spin_orbit_eV": null, "sizes_of_the_largest_moments_within_atomic_spheres_μB": {"Cr": 2.39, "Re": 0.48}}, "measured": ["Measured: ordered moment 1.91 μB (for Cr, 2 K, neutron powder diffraction).", "Measured: ordered moment 0.3 μB (for Re, 2 K, neutron powder diffraction)."], "structure": {"cell": {"a": 9.274, "b": 5.685, "c": 4.685, "beta": 92.22}, "sites": [["Cr", "4i", 0.2378, 0, 0.5077], ["Re", "4g", 0, 0.2772, 0], ["O", "4i", 0.094, 0, 0.8123], ["O", "4i", 0.3828, 0, 0.2138], ["O", "8j", 0.145, 0.2609, 0.2987]], "relaxed_in": "r²SCAN+U (U = 1 eV on Cr)", "starting_structure": "a measured one from the Crystallography Open Database"}, "ground_state": {"method": "r²SCAN+U", "program": "dft", "energy_above_hull_meV_per_atom": 0, "band_gap_eV": 0.0, "band_gap_with_spin_orbit_eV": 0.0, "magnetic_order": "antiferromagnetic"}, "notes_on_the_results": {"notes": ["HSE06 can hold up moments and open a false gap in a compound of a 4d or 5d metal that is really a metal, as many ruthenates and molybdates are.", "The structure was relaxed as a metal's, since r²SCAN+U leaves it no gap.", "The remaining notes are on the crystal's structure and ground state.", "An atom of Cr has a shortest bond of 1.94 Å, against 1.78 in the starting structure. So it may have ended in a higher spin state than the real crystal's, and then the structure, moments and gap aren't the real one's.", "In its magnetic order, a distortion strains the crystal by up to 0.3% and shifts atoms by up to 0.01 Å, which is averaged out in the structure that is given.", "The crystal comes out as a metal with its U, which suits insulators: a U favours moments, and an order of charges or orbitals that would open a gap can be missed."]}, "run_times": {"this_property": ["HSE06 single point with band energies, 2 runs (24 atoms, 75 k-points, spin-polarised): 2.5 min (bands at 14 k-points) and 2.6 min (bands at 9 k-points) on 16 vCPUs (AMD EPYC).", "PBEsol+U single point, 2 runs (24 atoms, 12 k-points, spin-polarised): 8 to 10 s each on 4 vCPUs (AMD EPYC).", "PBEsol+U search for the lowest filling of the orbitals (24 atoms, 12 k-points, spin-polarised, light settings): 51 s on 4 vCPUs (AMD EPYC).", "HSE06 single point with band energies (24 atoms, 75 k-points, bands at 9 k-points, spin-polarised): 16 min on 16 vCPUs (AMD EPYC).", "Together these used 5.8 vCPU-hours."]}}